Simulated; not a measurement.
{"formula": "BaAg2SiTe3S", "space_group": "Cm", "property": "electronic permittivity and Born charges", "method": {"name": "HSE06 perturbation theory, with the ions held, on the structure from r²SCAN+rVV10", "program": "dft", "known_error": "In our tests of HSE06 on 19 crystals without moments, the electronic permittivity was typically 2% from the measured one, and at worst 35% too low."}, "notes": ["The indices and the reflectance, at normal incidence, hold well below the gap and above the vibrations, and the polarisability is by Clausius and Mossotti's relation. A single permittivity is a mean over directions, and the single index and the reflectance follow from the mean electronic permittivity. The principal indices are listed lowest first, and the birefringence is their spread.", "Tensors have x along a and y in the plane of a and b, and a Born tensor is that of the atom at its site's listed position, with a row for each direction of the field. An element's sites are numbered in the structure's order.", "The structure's stability wasn't tested in HSE06.", "The values leave out spin–orbit coupling.", "The remaining notes are on the crystal's structure and ground state.", "r²SCAN+rVV10 puts Cu's and Ag's filled d levels too high, so such a compound's gap is typically 0.6 to 1.1 eV too narrow, and can close."], "caution": "Some of these results are doubtful; see the notes after them.", "values": {"electronic_permittivity": 7.05, "refractive_index": 2.66, "principal_refractive_indices": [2.492, 2.714, 2.754], "birefringence": 0.262, "reflectance_below_the_gap": 0.205, "electronic_polarisability_Å3_per_formula_unit": 37.6, "electronic_permittivity_tensor": [[6.3, 0, 0.32], [0, 7.58, 0], [0.32, 0, 7.27]], "born_charges_e": [{"site": "Ag", "mean": 1.17, "tensor": [[0.56, 0.01, 0.04], [0.19, 1.55, 0.05], [0.01, 0.15, 1.41]]}, {"site": "Ba", "mean": 2.77, "tensor": [[2.82, 0, -0.14], [0, 2.72, 0], [-0.02, 0, 2.76]]}, {"site": "Si", "mean": 2.57, "tensor": [[2.85, 0, 0.03], [0, 2.4, 0], [-0.1, 0, 2.46]]}, {"site": "Te1", "mean": -1.87, "tensor": [[-1.61, 0, -0.34], [0, -1.76, 0], [-0.15, 0, -2.23]]}, {"site": "Te2", "mean": -1.73, "tensor": [[-1.61, -0.1, -0.14], [0.08, -2.2, 0.02], [-0.13, -0.02, -1.38]]}, {"site": "S", "mean": -2.36, "tensor": [[-1.96, 0, 0.65], [0, -2.07, 0], [0.51, 0, -3.04]]}]}, "structure": {"cell": {"a": 8.87, "b": 10.448, "c": 6.552, "beta": 129.08}, "sites": [["Ag", "4b", 0, 0.24, 0], ["Ba", "2a", 0.4491, 0, 0.4528], ["Si", "2a", -0.0065, 0, 0.5405], ["Te", "2a", 0.6488, 0, 0.1205], ["Te", "4b", 0.1441, 0.1975, 0.5181], ["S", "2a", 0.0182, 0, 0.8829]], "relaxed_in": "r²SCAN+rVV10", "starting_structure": "a calculated one from the Open Quantum Materials Database"}, "ground_state": {"method": "r²SCAN+rVV10", "program": "dft", "energy_above_hull_meV_per_atom": 59, "magnetic_order": "none"}, "notes_on_the_results": {"notes": ["Where the gap without exact exchange is narrow or closed, as it is here, HSE06's electronic permittivity can be far off."]}, "run_times": {"this_property": ["HSE06 single point (8 atoms, 45 k-points): 16 s on 16 vCPUs (AMD EPYC).", "HSE06 DFPT permittivity and Born charges with their ground state (8 atoms, 45 k-points, 96-point k-mesh for the field's response in a reduced basis, 640-point k-mesh for the sum of the electric susceptibility, 2×2×2 k-mesh for the exact exchange in that response): 28 min on 32 vCPUs (Intel Xeon).", "Together these used 15 vCPU-hours."]}}